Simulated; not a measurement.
{"what": "the S 2p, Si 2p and O 1s XPS lines at a defect", "defect": "one of the stack's own Si–Si bonds", "passivant": "S", "place": "1.9 Å into the Si from interface 1, Si(001) under SiO₂", "stack": "SiO₂ on Si(001) (model 2)", "series": ["XPS lines: the passivants of one bond (at Si5–Si120, one of the stack's own Si–Si bonds) in a stack of SiO₂ on Si(001) (model 2), by the passivant"], "model": "The clean cell has 257 atoms and is 12.2 × 12.2 Å in the plane. It repeats 18 Å of Si and 12 Å of amorphous SiO₂, with no vacuum. In the plane the Si has r²SCAN's lattice constant (a = 5.444 Å). The film is one small, fully bonded network of about 2.2 g/cm³, which stands in for the glass. The channel's atoms with one, two and three bonds to O number 5, 4 and 3 at interface 1, and 3, 4 and 5 at interface 2. The cell is one of 48 networks that were annealed by switching bonds under a model of springs, with six H atoms on chosen sorts of site. The learned potential PET-MAD relaxed the lowest, and r²SCAN chose among eight for a low energy, a clean gap, a small field in the channel and a usual density. The cell was aged until 47 anneals and pushes with PET-MAD proposed nothing that r²SCAN put 0.01 eV lower. r²SCAN then relaxed its atoms and its period. A real interface has many local structures, and this is only one.", "method": "XPS binding energies by ΔSCF in VASP 6.6.1, with plane waves to 420 eV and PAW potentials, in the screened hybrid HSE06, the meta-GGA r²SCAN and the GGA PBEsol, each self-consistent. A binding energy is the total energy with one core electron taken from one atom, less the ground state's, with the atoms held. The valence electrons relax about the hole. The hole is spherical and has no spin, and the other core electrons are frozen, so there are no multiplets, spin–orbit splittings, satellites or widths. The structures were relaxed beforehand in our DFT code's HSE06. The runs have the one k-point (¼, ¼, ¼). The electron leaves the cell, and the hole's periodic images are removed by this study's own solution of Komsa and Pasquarello's model, with the layers' calculated optical permittivities. That leaves a lone hole at its nearest interface, with the thick layer on each side going on for ever, and with any layer of under 8.5 Å between them as it is. No layer has free carriers. The defect has the lowest form that a search found near its site, from starts that were built by rule or proposed by learned potentials. It's named as it was built, and its bonds show what it became. Only a few of the added and near atoms have a hole. Most near ones were picked for a bond to an added atom or for the largest change of their potential in our DFT code, so they aren't typical. Each charge has the spin that a search for lower electronic states found in our DFT code, and keeps it with the hole. Of the charges that stayed at the defect, those given are up to three that HSE06 has lowest as the Fermi level crosses the gap of Si, with the one at its top, and the neutral one of a bare O vacancy. None under −4 was tried, and those over +4 only for some impurities and added protons. The defect's own images are removed by that model too, with static permittivities, and its cell is lined up with the clean stack at the far atoms. The PAW files are H, O, S_GW and Si_GW. VASP's warning from BRMIX comes once, as a charged cell's run starts from neutral atoms' densities, and is harmless there. Where mixing didn't settle, a run went on by direct minimisation, and any error from FEXCP is that first try's.", "known_errors": "Against measurements, this study's HSE06 values (r²SCAN's at metals) were off on average by 0.32 eV (28.4%) in 55 shifts of atoms at interfaces or defects (with the right sign in 50 of the 51 of 0.3 eV or more), 0.33 eV (12.1%) in 16 shifts between layers (with the right sign in 16 of the 16 of 0.3 eV or more) and 0.42 eV (42% of a typical shift of 1 eV) in 38 lines counted from another element's or from a metal's Fermi level. Our marks are 25% with nine right signs in ten for each of the first two groups, and 0.5 eV for the third. By those, the first misses. Without GeO₂'s values, whose miss led us to change Ge's PAW file, the first group was 0.29 eV (26.6%) off, and the first misses. 49 more measured values have no calculated one. A measured peak's assignment to a bonding is itself often inferred, and some were measured on another shell, as Ga's and Ge's 3d. Of the shifts in the first two groups, Si's 36 were 0.20 eV (10.8%) off; O's 12 were 0.50 eV (32.1%) off. As a test of the frozen core, HSE06's shifts between gas molecules were set against all-electron ΔSCF in PySCF: S 2p was, on average over 2 shifts, 0.52 eV (7%) too large; Si 2p was, on average over 5 shifts, 0.26 eV (12%) too large; O 1s was, on average over 15 shifts, 0.02 eV (1%) off. In r²SCAN, a cell of twice the area moved six shifts in three clean stacks by up to 0.04 eV (4% of a shift of 1 eV), and a 4 × 4 mesh of k-points by up to 0.01. A shift between two layers includes this model's interface dipole. Its error can only be judged from the band offsets, which have the functional's own error too. In our DFT code's HSE06 its barrier for holes from Si into amorphous SiO₂, as a mean over its interfaces, is 0.73 eV (16%) under the median of 4 laboratories' measurements. Over this study's defects the size checks average 0.02, 0.03 and 0.07 eV at charges 0, ±1 and ±2 (about 9, 3 and 6% of the initial-state changes), though far-reaching forms have none. At ±3 and ±4, where few have one, the correction for the defect's images averages 0.4 eV (25%). No higher charge has one, so those are the least sure. ", "notes": ["With the defect in charge 0, the passivant has left the defect's own atoms, and bonds to Si119 and Si166; the named bond is still whole, and another has broken."], "conventions": "A shift is positive where the binding energy is higher, and counts from a layer's mean line in the clean stack: Si 2p from that of the Si and O 1s from that of the amorphous SiO₂. A mean line is that of the layer's regular inner atoms, with their mean initial state and the mean screening of up to three of them. A shift's initial-state part is that of the core's Kohn–Sham level in the ground state, and its final-state part is the rest, which comes from how the hole is screened. Each binding energy is calculated as a difference from the same line in a gas, and put on an absolute scale by the measured S 2p₃/₂ at 170.2 eV in H₂S (as given in Jolly, Lawrence Berkeley Laboratory report LBL-2565, 1974), Si 2p at 107.3 eV in SiH₄ (as given in Ozaki, arXiv:1607.05544, 2016) and O 1s at 539.9 eV in H₂O (as given in Huang, J. Chem. Theory Comput., 20, 7990, 2024). A shift uses no measured value. The valence edge of Si is its bulk's, at the layer's middle in the clean stack, in each functional's own bands, and a crystal's includes spin–orbit coupling. Its distance from this cell's last filled level is our DFT code's, with r²SCAN's for PBEsol. A measurement from the Fermi level is higher by that level's height over the edge. An IAO charge is an atom's charge in our DFT code's intrinsic atomic orbitals, in HSE06, without the hole. Atoms keep their numbers in the clean stack. A depth counts from the plane that divides two layers, which an interface's own atoms can lie on either side of. Both interfaces are Si(001) under SiO₂. Added atoms follow the last. A change is an atom's binding energy with the defect, less its own in the clean stack. Places in Å count from the defect's centre, with z across the layers.", "mean_lines_of_the_clean_stack": [{"line": "Si 2p", "layer": "Si", "inner_atoms": 90, "of_which_a_hole_counts_in_the_mean": 1, "shift_eV": "the zero", "Si 2p binding energy from the valence edge of Si, eV": {"HSE06": 99.14, "r²SCAN": 99.29, "PBEsol": 99.61}, "standard_deviation_of_their_initial_state_shifts_in_PBEsol_eV": 0.09, "slope_of_the_layer's_initial_state_shifts_along_z_in_PBEsol_eV_per_nm": -0.01, "part of the line that is screening by the other layers, in the continuum model, eV": 0.02}, {"line": "Si 2p", "layer": "amorphous SiO₂", "inner_atoms": 15, "of_which_a_hole_counts_in_the_mean": 3, "shift_eV": {"HSE06": 4.08, "r²SCAN": 4.19, "PBEsol": 3.8}, "Si 2p binding energy from the valence edge of Si, eV": {"HSE06": 103.22, "r²SCAN": 103.48, "PBEsol": 103.42}, "standard_deviation_of_their_initial_state_shifts_in_PBEsol_eV": 0.16, "slope_of_the_layer's_initial_state_shifts_along_z_in_PBEsol_eV_per_nm": 0.08, "part of the line that is screening by the other layers, in the continuum model, eV": -0.25}, {"line": "O 1s", "layer": "amorphous SiO₂", "inner_atoms": 32, "of_which_a_hole_counts_in_the_mean": 3, "shift_eV": "the zero", "O 1s binding energy from the valence edge of Si, eV": {"HSE06": 532.24, "r²SCAN": 532.57, "PBEsol": 532.74}, "standard_deviation_of_their_initial_state_shifts_in_PBEsol_eV": 0.11, "slope_of_the_layer's_initial_state_shifts_along_z_in_PBEsol_eV_per_nm": 0.08, "part of the line that is screening by the other layers, in the continuum model, eV": -0.23}], "the_same_atoms_in_the_clean_stack": [{"atom": "Si5", "place": "1.3 Å into the Si from interface 1", "bonds_angstrom": {"O226": 1.615, "O238": 1.634, "Si111": 2.421, "Si120": 2.438}, "iao_charge": 1.03, "Si 2p shift, eV": {"HSE06": 1.71, "r²SCAN": 1.74, "PBEsol": 1.54}, "parts_of_PBEsol's_shift_eV": {"initial_state": 0.9, "final_state": 0.64}}, {"atom": "Si120", "place": "2.6 Å into the Si from interface 1", "bonds_angstrom": {"O256": 1.694, "Si109": 2.358, "Si107": 2.373, "Si5": 2.438}, "iao_charge": 0.48, "Si 2p shift, eV": {"HSE06": 1.04, "r²SCAN": 1.03, "PBEsol": 0.9}, "parts_of_PBEsol's_shift_eV": {"initial_state": 0.67, "final_state": 0.23}}, {"atom": "O183", "place": "0.2 Å into the amorphous SiO₂ from interface 1", "bonds_angstrom": {"Si161": 1.623, "Si166": 1.662}, "bond_angles_degrees": [147], "iao_charge": -0.89, "O 1s shift, eV": {"HSE06": -0.77, "r²SCAN": -0.78, "PBEsol": -0.78}, "parts_of_PBEsol's_shift_eV": {"initial_state": 0.21, "final_state": -0.99}}], "with_the_defect": [{"charge": "0", "net_spin_moment_mu_B": 0, "Fermi levels at which our DFT code's HSE06 has it lowest of the charges that stayed at the defect, in eV over the valence edge of Si where that layer comes nearest, in a gap of 1.13 eV": [0.0, 1.13], "place": "1.6 Å into the Si from interface 1", "new_bonds_angstrom": {"Si119–S258": 2.16, "Si166–S258": 2.1}, "broken_bonds_angstrom": {"Si119–Si166": 3.33}, "atoms_with_a_hole": [{"atom": "S258", "which": "added", "place": "0.9 Å into the Si from interface 1", "bonds_angstrom": {"Si166": 2.098, "Si119": 2.163}, "bond_angles_degrees": [103], "iao_charge": -0.36, "S 2p₃/₂ binding energy from the valence edge of Si, eV": {"HSE06": 161.25, "r²SCAN": 161.51, "PBEsol": 161.74}}, {"atom": "Si5", "which": "1.7 Å from the defect's centre", "place": "1.3 Å into the Si from interface 1", "bonds_angstrom": {"O226": 1.614, "O238": 1.629, "Si111": 2.405, "Si120": 2.446}, "iao_charge": 1.03, "Si 2p shift, eV": {"HSE06": 1.7, "r²SCAN": 1.72, "PBEsol": 1.52}, "parts_of_PBEsol's_shift_eV": {"initial_state": 0.89, "final_state": 0.63}, "change_eV": {"HSE06": -0.02, "r²SCAN": -0.02, "PBEsol": -0.01}, "parts_of_PBEsol's_change_eV": {"initial_state": -0.01, "final_state": 0.0}}, {"atom": "Si120", "which": "1.7 Å from the defect's centre", "place": "2.6 Å into the Si from interface 1", "bonds_angstrom": {"O256": 1.69, "Si109": 2.353, "Si107": 2.369, "Si5": 2.446}, "iao_charge": 0.48, "Si 2p shift, eV": {"HSE06": 1.04, "r²SCAN": 1.03, "PBEsol": 0.9}, "parts_of_PBEsol's_shift_eV": {"initial_state": 0.67, "final_state": 0.23}, "change_eV": {"HSE06": 0.0, "r²SCAN": 0.0, "PBEsol": 0.0}, "parts_of_PBEsol's_change_eV": {"initial_state": 0.0, "final_state": 0.0}}, {"atom": "O183", "which": "4.8 Å from the defect's centre", "place": "0.6 Å into the amorphous SiO₂ from interface 1", "bonds_angstrom": {"Si161": 1.626, "Si166": 1.651}, "bond_angles_degrees": [143], "iao_charge": -0.9, "O 1s shift, eV": {"HSE06": -0.89, "r²SCAN": -0.88, "PBEsol": -0.88}, "parts_of_PBEsol's_shift_eV": {"initial_state": 0.07, "final_state": -0.95}, "change_eV": {"HSE06": -0.12, "r²SCAN": -0.11, "PBEsol": -0.09}, "parts_of_PBEsol's_change_eV": {"initial_state": -0.13, "final_state": 0.04}}], "near_atoms_angstrom": {"Si120": [-0.92, 0.97, -0.98], "Si5": [1.17, 1.15, 0.28], "O238": [1.98, -0.21, 0.66], "S258": [-0.25, -2.13, 0.7], "Si109": [-0.06, -0.62, -2.47], "O256": [-2.46, 0.55, -0.43], "O226": [0.94, 1.78, 1.75], "Si119": [0.81, -2.34, -1.18], "Si128": [2.63, -1.57, 0.01], "O215": [-1.59, 1.66, 2.61], "Si153": [-0.16, 2.41, 2.72], "Si111": [2.97, 2.27, -0.86], "Si107": [-1.23, 3.02, -2.13], "Si115": [-3.98, 0.09, -1.01], "Si166": [-1.47, -3.83, 0.74], "O183": [-2.09, -3.69, 2.27], "O191": [2.31, -3.06, 2.96], "Si118": [-3.08, -3.78, -0.97], "O189": [-0.09, -3.32, 3.93], "Si96": [-3.02, 2.47, -3.6], "Si161": [-1.69, -3.32, 3.8]}, "PBEsol's initial-state changes of the near atoms' lines, with no hole, eV": {"Si120 2p": 0.0, "Si5 2p": -0.01, "O238 1s": -0.09, "Si109 2p": -0.14, "O256 1s": -0.03, "O226 1s": -0.01, "Si119 2p": 0.36, "Si128 2p": -0.17, "O215 1s": 0.01, "Si153 2p": -0.03, "Si111 2p": 0.01, "Si107 2p": -0.02, "Si115 2p": -0.01, "Si166 2p": 0.13, "O183 1s": -0.13, "O191 1s": -0.09, "Si118 2p": -0.08, "O189 1s": -0.05, "Si96 2p": 0.0, "Si161 2p": -0.06}}], "agreement_of_the_functionals_on_the_changes": {"margin": 0.1, "all methods": {"on_each_atom's_sign": {"agree": 0, "disagree": 0, "too_close_to_tell": 3}, "on_each_pair's_order": {"agree": 0, "disagree": 0, "too_close_to_tell": 3}}, "r²SCAN against HSE06": {"on_each_atom's_sign": {"agree": 1, "disagree": 0, "too_close_to_tell": 2}, "on_each_pair's_order": {"agree": 1, "disagree": 0, "too_close_to_tell": 2}, "mean_difference": 0.00333, "mean_absolute_difference_as_percent_of_the_mean_size": null, "mean_absolute_difference_in_changes_between_atoms_as_percent_of_their_mean_size": null}, "PBEsol against HSE06": {"on_each_atom's_sign": {"agree": 0, "disagree": 0, "too_close_to_tell": 3}, "on_each_pair's_order": {"agree": 0, "disagree": 0, "too_close_to_tell": 3}, "mean_difference": 0.0133, "mean_absolute_difference_as_percent_of_the_mean_size": null, "mean_absolute_difference_in_changes_between_atoms_as_percent_of_their_mean_size": null}}, "median minutes for one hole on 32 CPUs, with each functional starting from the last one's orbitals": {"PBEsol": 3.8, "r²SCAN": 4.4, "HSE06": 19.8}, "run_times": ["single points of the ground state in VASP, in PBEsol, then r²SCAN, then HSE06, 2 runs (257 to 258 atoms): 1,977 to 2,164 s each on 32 vCPUs (AMD EPYC).", "single points with a core hole in VASP, in PBEsol, then r²SCAN, then HSE06, 14 runs (257 to 258 atoms): 1,223 to 2,735 s each on 32 vCPUs (AMD EPYC, Intel Xeon)."]}